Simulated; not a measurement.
{"series": "Knocking Ti, kicked with any ligands of its own, off bare TiN(100), along the normal, after a modification (12 in the cell, or 16.8 per nm²)", "what_changes": "the modifier, and with it the site", "about": "These values are gathered from the members' own records, and the series may have further members that aren't given here. A pair of members is compared in the methods that have both. The methods disagree on it if two put it in opposite orders, each by more than any stated margin, and it's otherwise too close to tell if one is within that margin. Signs are counted likewise. A percentage is null where the mean size is within the margin. Agreement between methods doesn't show that they're right.", "quantities": [{"quantity": "the least kick that takes it off, in eV", "methods_and_checks": ["Molecular dynamics in r²SCAN in VASP, on few k-points, with each threshold found to within 3%. Where surfaces are compared, each has one site, chosen for its few bonds to the host, and beside a foreign atom if any is. It needn't be the easiest site. A group's atoms all get the same velocity, and the threshold for a recoil of just one of them could be quite different. A sample was searched again in other functionals. Three thresholds in r²SCAN were checked against electron-beam damage. A threshold's largest part is the energy to free an atom, which was checked by 24 elements' cohesive energies, without zero-point or spin–orbit terms. In r²SCAN those are a mean of 0.36 eV (6%) off, and the differences between elements 0.51 eV (25%), of which 94% have the right sign. The three thresholds meet the marks that were set beforehand, and those differences miss theirs, of 20%. Neither check has a surface of this sort, so it's unchecked."], "members": [{"member": "added Cl: TiCl₃ from atom 55, with 3 bonds to Cl", "note": "Its own record lists doubts.", "r²SCAN": 2.53}, {"member": "added F: TiF from atom 37, with 5 bonds to N", "note": "The modifier has parted the slab's top layers from the rest. Its own record lists doubts.", "r²SCAN": 11.0}, {"member": "added H: Ti from atom 56, with 6 bonds to H and N", "note": "TiH₃ leaves. It probably has to squeeze past another atom.", "r²SCAN": 8.24}]}, {"quantity": "the frozen removal energy, in eV", "methods_and_checks": ["In VASP, on few k-points. The energy to take the kicked atoms far away with every atom frozen, theirs and the slab's, as single points on the r²SCAN structure. The slab and the free atoms are each neutral, and each the lowest that a few starting spins led to. The other methods start from r²SCAN's electronic states, and only rVV10 has long-range dispersion. Nothing relaxes, so it's more than a desorption energy. It can't be measured."], "members": [{"member": "added Cl: TiCl₃ from atom 55, with 3 bonds to Cl", "note": "Its own record lists doubts.", "r²SCAN": 2.85, "r²SCAN+rVV10": 3.38, "PBEsol": 3.08, "RPBE": 1.72}, {"member": "added F: TiF from atom 37, with 5 bonds to N", "note": "Its own record lists doubts.", "r²SCAN": 8.56, "r²SCAN+rVV10": 8.91, "PBEsol": 9.49, "RPBE": 7.69}, {"member": "added H: Ti from atom 56, with 6 bonds to H and N", "r²SCAN": 8.7, "r²SCAN+rVV10": 9.01, "PBEsol": 10.22, "RPBE": 8.42}], "agreement": {"margin": 0.1, "all methods": {"on_each_member's_sign": {"agree": 3, "disagree": 0}, "on_each_pair's_order": {"agree": 2, "disagree": 0, "too_close_to_tell": 1}}, "r²SCAN+rVV10 against r²SCAN": {"on_each_member's_sign": {"agree": 3, "disagree": 0}, "on_each_pair's_order": {"agree": 2, "disagree": 0, "too_close_to_tell": 1}, "mean_difference": 0.397, "mean_absolute_difference_as_percent_of_the_mean_size": 5.9, "mean_absolute_difference_in_changes_between_members_as_percent_of_their_mean_size": 3.8}, "PBEsol against r²SCAN": {"on_each_member's_sign": {"agree": 3, "disagree": 0}, "on_each_pair's_order": {"agree": 3, "disagree": 0}, "mean_difference": 0.893, "mean_absolute_difference_as_percent_of_the_mean_size": 13.3, "mean_absolute_difference_in_changes_between_members_as_percent_of_their_mean_size": 22.1}, "RPBE against r²SCAN": {"on_each_member's_sign": {"agree": 3, "disagree": 0}, "on_each_pair's_order": {"agree": 3, "disagree": 0}, "mean_difference": -0.76, "mean_absolute_difference_as_percent_of_the_mean_size": 11.3, "mean_absolute_difference_in_changes_between_members_as_percent_of_their_mean_size": 14.5}}}]}